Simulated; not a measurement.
{"material": "amorphous SiO₂/largely crystalline HfO₂ with an oxide layer of 50% Al and 50% Zr", "family": "dipole layers between amorphous silica and largely crystalline hafnia", "design": {"dopant": "Al", "codopant": "Zr", "share": 50}, "added_cations_1e14_per_cm2": {"Al": 3.63, "Zr": 3.63}, "method": "Learned potentials made this structure. NEP89 quenched the two films, and PET-MAD relaxed them, and then, with every mass set to 25 u, melted the middle of the stack at 5000 K, held it at 3200 K for 4.5 ps, cooled it to 1400 K in 9 ps and then to 100 K, and relaxed it. r²SCAN at 500 eV (PAW, Γ point, dipole correction) then relaxed it for up to 12 steps, towards 0.12 eV/Å. Atoms tagged 0 stayed where the potentials put them, and those tagged 2 moved as one body. The undoped stacks' and crystalline oxides' values were calculated beforehand in the DFT code, with the same PAW files. A threshold shift is the vacuum step of a blank, which is the same stack with a layer of HfO₂, less this stack's.", "check_against_measurements": "This method missed its check: for six elements, differences between mean shifts were 0.32 V off, where 0.25 was allowed and predicting no change gives 0.44. That supports a large change's direction, and not its size. The other quantities are unchecked. Measured with Al alone, in other stacks: +40 mV for each 10¹⁴/cm² (Suarez-Segovia et al., IEEE Electron Device Letters), and +0.12 V for 0.56 nm of its oxide (Zheng et al., IEEE Transactions on Electron Devices, 2022). No measured shift was compared for Zr.", "limits": "There is no silicon channel, gate metal or fixed charge, and the layer was put at the interface by hand. The potentials have no explicit long-range electrostatics. PET-MAD's energies favour large dipoles more than r²SCAN's do, so it probably exaggerates differences between layers. The slab's free faces can set its gap. The melt's height is fixed by an assumed volume for each oxide, which the added thickness mostly repeats.", "note": "This is one small glass. Its step scatters from glass to glass by 0.6 to 1.2 V, depending on the layer, so only the mean of many is a prediction. A state's shares are as the DFT code divides it among the atoms, and another division would give other shares.", "zero_of_the_shifts": "The blank only adds HfO₂ to HfO₂, which should shift nothing, yet its vacuum step lies 0.26 ± 0.05 V from that of the stack with no layer, for an unknown cause. So the zero of these shifts is unsure by about that much, and those from the blank were mostly more negative than the measured ones.", "threshold_shift_of_all_cells_V": {"mean": 0.092, "standard_error": 0.076, "cells": 128, "mean_from_the_stack_with_no_layer": 0.357}, "r2SCAN": {"vacuum_step_hafnia_less_silica_eV": -2.011, "slab_gap_eV": 4.175, "highest_filled_state_shares": {"Si": 0.02, "O": 0.96, "Hf": 0.01, "Al": 0.01, "Zr": 0.0}, "lowest_empty_state_shares": {"Si": 0.0, "O": 0.4, "Hf": 0.6, "Al": 0.0, "Zr": 0.0}, "threshold_shift_V": 0.593, "largest_force_left_eV_per_angstrom": 0.071, "dopants": {"Al": {"effective_coordination_number": 4.15, "oxygen_bond_angstrom": 1.796, "share_of_its_oxygens_on_Si": 0.57, "share_of_its_oxygens_on_Hf": 0.43}, "Zr": {"effective_coordination_number": 5.49, "oxygen_bond_angstrom": 2.081, "share_of_its_oxygens_on_Si": 0.38, "share_of_its_oxygens_on_Hf": 0.58}}, "Si_O_Si_bridges": 40, "oxygens_on_one_Si": 16, "O_O_bonds": 0}, "structure_from_the_learned_potentials": {"cell_angstrom": [10.5, 10.5, 29.0], "elements": "Si O O Si Si Si Si O O Si Si O Si O O O O O O Si O O Si O O O O Si O Si O Si O O O O O O Si O O O Si O Si O Si Si O Si O Si Si O O Si O O O O O O O Si O Si O O O O O O O O O Hf Hf Hf O O O Hf O Hf O Hf O Hf Hf Hf O O O Hf O O Hf Hf O O Hf Hf O O O Hf O O Hf O O Hf O O O O O Hf Hf O O Hf O O Hf O O Hf Hf O O O O O O O O O O O Hf O O O O O O O Al Al Al Zr O O Zr O O O O O O O Al O Zr Zr", "tags": "0001100000110101011101100110010111110111010011111000110111100100101010101212122222122221221121121121212111221112112121221122122221112112112111221111111111111111111111", "positions_angstrom": [[0.76, 0.581, 6.017], [4.452, 4.374, 8.182], [8.65, 3.185, 6.906], [6.663, 4.152, 11.839], [9.509, 4.192, 10.711], [4.683, 7.5, 6.716], [5.706, 1.906, 6.109], [0.191, 9.733, 6.723], [2.17, 0.05, 5.364], [8.631, 1.666, 6.316], [6.006, 7.047, 10.629], [4.396, 7.127, 10.441], [9.533, 9.768, 7.866], [9.738, 1.08, 12.528], [4.379, 6.017, 6.103], [0.243, 3.287, 11.194], [1.183, 1.844, 6.942], [1.516, 0.455, 10.727], [0.637, 5.563, 13.765], [1.071, 9.05, 13.535], [5.341, 3.475, 5.844], [5.589, 10.165, 9.612], [5.399, 4.437, 14.548], [3.704, 10.429, 7.619], [3.813, 7.754, 8.072], [3.237, 2.073, 12.276], [9.581, 5.584, 11.586], [9.352, 4.511, 7.509], [2.787, 3.875, 6.206], [0.334, 4.213, 14.657], [4.206, 8.718, 5.726], [8.214, 0.692, 12.782], [10.252, 9.668, 9.346], [6.411, 4.384, 15.879], [5.176, 0.286, 12.258], [7.817, 8.692, 15.938], [7.197, 1.58, 5.566], [6.338, 8.419, 11.432], [3.128, 4.484, 9.185], [6.242, 5.627, 11.354], [8.646, 0.603, 7.559], [8.038, 3.637, 11.162], [1.56, 3.396, 7.153], [2.054, 3.38, 8.698], [3.144, 7.362, 9.459], [4.757, 2.992, 14.317], [9.573, 5.705, 13.193], [4.111, 2.625, 11.01], [2.072, 8.464, 9.889], [7.62, 7.162, 7.865], [9.89, 1.242, 5.323], [4.726, 0.668, 8.649], [6.101, 10.032, 11.192], [3.523, 4.091, 10.678], [8.622, 8.436, 7.862], [0.936, 9.477, 10.464], [6.998, 6.924, 9.339], [4.015, 1.663, 9.728], [8.056, 10.017, 13.948], [9.582, 4.357, 9.106], [0.354, 4.46, 6.874], [2.394, 8.162, 13.854], [4.675, 0.869, 5.389], [4.265, 4.461, 6.558], [0.557, 8.89, 11.962], [3.661, 10.243, 5.994], [2.414, 5.93, 9.217], [8.454, 5.859, 7.28], [2.303, 5.987, 16.581], [5.608, 1.663, 7.726], [7.584, 0.192, 11.379], [6.298, 7.531, 6.978], [10.09, 10.207, 17.984], [6.633, 1.514, 23.674], [7.626, 6.538, 17.616], [5.194, 1.513, 22.149], [7.798, 2.94, 15.147], [10.45, 5.008, 22.144], [6.307, 10.262, 21.862], [9.077, 5.007, 23.613], [3.781, 6.768, 21.669], [10.445, 1.512, 22.146], [5.126, 3.268, 18.016], [5.192, 8.514, 22.154], [3.779, 10.266, 21.666], [7.78, 10.261, 23.246], [9.039, 3.253, 21.661], [0.849, 8.487, 18.048], [7.783, 6.76, 23.247], [7.783, 3.258, 23.244], [4.658, 0.321, 17.803], [5.093, 1.509, 20.035], [3.821, 8.518, 23.626], [9.022, 3.256, 19.484], [7.72, 4.924, 19.604], [9.033, 6.763, 21.662], [3.81, 10.422, 19.611], [8.719, 10.139, 19.495], [1.381, 8.513, 23.674], [10.226, 5.088, 19.939], [2.53, 6.763, 23.251], [8.848, 6.708, 19.448], [6.316, 3.261, 21.853], [10.184, 1.372, 20.05], [9.333, 1.312, 15.595], [3.878, 3.294, 19.588], [1.066, 3.26, 21.854], [6.638, 5.009, 23.674], [0.939, 1.291, 18.416], [7.831, 3.232, 17.666], [2.042, 7.239, 19.02], [2.532, 3.26, 23.248], [2.661, 4.764, 19.096], [10.11, 8.499, 19.967], [1.059, 6.762, 21.86], [4.644, 8.56, 19.894], [1.057, 10.264, 21.86], [6.53, 8.209, 17.487], [2.528, 10.264, 23.25], [9.073, 8.512, 23.617], [8.587, 6.843, 13.672], [3.83, 6.65, 19.51], [3.823, 1.513, 23.623], [3.788, 3.259, 21.665], [6.435, 4.918, 18.018], [6.308, 6.763, 21.863], [1.386, 5.01, 23.674], [10.444, 8.513, 22.146], [5.199, 5.01, 22.15], [0.203, 3.167, 18.327], [7.755, 1.519, 19.592], [7.561, 8.383, 19.383], [9.029, 10.263, 21.66], [5.058, 5.0, 20.045], [1.657, 1.073, 16.492], [6.633, 8.512, 23.677], [2.106, 9.975, 18.743], [2.572, 1.777, 19.468], [1.38, 1.516, 23.675], [6.774, 1.396, 15.99], [3.4, 10.22, 16.331], [6.687, 4.402, 13.468], [3.826, 5.011, 23.619], [9.073, 1.507, 23.619], [5.137, 6.571, 17.965], [0.26, 4.378, 16.211], [1.307, 0.186, 13.825], [7.386, 10.247, 17.743], [0.57, 1.222, 15.1], [8.69, 8.388, 14.413], [4.52, 1.446, 13.451], [3.271, 7.176, 15.397], [4.49, 5.746, 14.582], [2.031, 8.702, 16.432], [1.053, 1.746, 12.119], [4.009, 0.423, 14.725], [5.614, 2.957, 11.511], [9.224, 4.24, 14.086], [0.939, 2.769, 14.211], [10.38, 8.681, 14.556], [10.186, 6.805, 17.878], [7.467, 1.947, 13.488], [7.962, 0.042, 15.865], [4.707, 8.516, 16.274], [6.407, 1.605, 18.063], [1.01, 5.197, 17.934]]}, "structure_after_r2SCAN": {"cell_angstrom": [10.5, 10.5, 29.0], "elements": "Si O O Si Si Si Si O O Si Si O Si O O O O O O Si O O Si O O O O Si O Si O Si O O O O O O Si O O O Si O Si O Si Si O Si O Si Si O O Si O O O O O O O Si O Si O O O O O O O O O Hf Hf Hf O O O Hf O Hf O Hf O Hf Hf Hf O O O Hf O O Hf Hf O O Hf Hf O O O Hf O O Hf O O Hf O O O O O Hf Hf O O Hf O O Hf O O Hf Hf O O O O O O O O O O O Hf O O O O O O O Al Al Al Zr O O Zr O O O O O O O Al O Zr Zr", "tags": "0001100000110101011101100110010111110111010011111000110111100100101010101212122222122221221121121121212111221112112121221122122221112112112111221111111111111111111111", "positions_angstrom": [[0.76, 0.581, 6.017], [4.452, 4.374, 8.182], [8.65, 3.185, 6.906], [6.747, 4.068, 11.774], [9.589, 4.093, 10.679], [4.683, 7.5, 6.716], [5.706, 1.906, 6.109], [0.191, 9.733, 6.723], [2.17, 0.05, 5.364], [8.631, 1.666, 6.316], [6.027, 6.964, 10.615], [4.419, 7.007, 10.415], [9.533, 9.768, 7.866], [9.84, 0.918, 12.397], [4.379, 6.017, 6.103], [0.316, 3.159, 11.118], [1.183, 1.844, 6.942], [1.622, 0.338, 10.686], [0.769, 5.377, 13.734], [1.152, 8.884, 13.426], [5.341, 3.475, 5.844], [5.597, 10.131, 9.57], [5.552, 4.252, 14.484], [3.704, 10.429, 7.619], [3.813, 7.754, 8.072], [3.317, 2.006, 12.271], [9.719, 5.465, 11.561], [9.352, 4.511, 7.509], [2.787, 3.875, 6.206], [0.458, 4.014, 14.596], [4.206, 8.718, 5.726], [8.326, 0.518, 12.668], [10.266, 9.655, 9.334], [6.574, 4.194, 15.804], [5.25, 0.207, 12.205], [7.907, 8.473, 15.796], [7.197, 1.58, 5.566], [6.333, 8.342, 11.409], [3.14, 4.457, 9.193], [6.321, 5.56, 11.352], [8.646, 0.603, 7.559], [8.122, 3.542, 11.125], [1.56, 3.396, 7.153], [2.054, 3.38, 8.698], [3.165, 7.3, 9.444], [4.914, 2.803, 14.29], [9.705, 5.521, 13.163], [4.156, 2.599, 11.0], [2.09, 8.389, 9.865], [7.62, 7.162, 7.865], [9.89, 1.242, 5.323], [4.726, 0.668, 8.649], [6.141, 9.95, 11.125], [3.536, 4.055, 10.688], [8.622, 8.436, 7.862], [0.958, 9.398, 10.418], [7.013, 6.878, 9.33], [4.005, 1.644, 9.722], [8.194, 9.829, 13.826], [9.582, 4.357, 9.106], [0.354, 4.46, 6.874], [2.484, 7.98, 13.658], [4.675, 0.869, 5.389], [4.265, 4.461, 6.558], [0.548, 8.772, 11.887], [3.661, 10.243, 5.994], [2.409, 5.89, 9.206], [8.454, 5.859, 7.28], [2.454, 5.747, 16.403], [5.608, 1.663, 7.726], [7.65, 0.054, 11.278], [6.298, 7.531, 6.978], [10.35, 9.933, 17.851], [6.901, 1.23, 23.524], [7.825, 6.308, 17.508], [5.463, 1.229, 21.998], [7.929, 2.721, 15.059], [10.719, 4.724, 21.994], [6.576, 9.978, 21.711], [9.346, 4.723, 23.462], [4.05, 6.484, 21.519], [10.713, 1.228, 21.995], [5.357, 2.987, 17.886], [5.461, 8.23, 22.004], [4.048, 9.982, 21.516], [8.049, 9.977, 23.096], [9.308, 2.968, 21.511], [1.072, 8.211, 17.884], [8.051, 6.476, 23.096], [8.052, 2.973, 23.094], [4.945, 0.004, 17.677], [5.362, 1.227, 19.889], [4.09, 8.234, 23.476], [9.274, 2.994, 19.328], [7.988, 4.665, 19.476], [9.301, 6.478, 21.511], [4.072, 10.138, 19.462], [8.979, 9.878, 19.357], [1.649, 8.229, 23.523], [10.492, 4.83, 19.791], [2.799, 6.478, 23.1], [9.086, 6.456, 19.306], [6.584, 2.977, 21.703], [10.443, 1.081, 19.913], [9.494, 1.095, 15.494], [4.117, 3.018, 19.441], [1.335, 2.976, 21.703], [6.907, 4.724, 23.524], [1.2, 1.013, 18.301], [8.047, 2.982, 17.548], [2.275, 6.956, 18.856], [2.8, 2.976, 23.097], [2.926, 4.491, 18.926], [10.373, 8.228, 19.827], [1.328, 6.478, 21.71], [4.908, 8.272, 19.738], [1.326, 9.979, 21.71], [6.708, 7.961, 17.378], [2.796, 9.98, 23.1], [9.342, 8.228, 23.466], [8.682, 6.619, 13.644], [4.057, 6.367, 19.361], [4.092, 1.229, 23.472], [4.057, 2.975, 21.515], [6.655, 4.67, 17.918], [6.576, 6.479, 21.712], [1.655, 4.726, 23.523], [10.713, 8.229, 21.996], [5.468, 4.726, 21.999], [0.48, 2.886, 18.22], [8.024, 1.262, 19.473], [7.809, 8.135, 19.263], [9.298, 9.979, 21.509], [5.322, 4.718, 19.888], [1.849, 0.853, 16.376], [6.902, 8.228, 23.526], [2.406, 9.689, 18.517], [2.843, 1.473, 19.348], [1.649, 1.232, 23.525], [6.938, 1.157, 15.892], [3.586, 9.952, 16.255], [6.82, 4.236, 13.405], [4.095, 4.727, 23.468], [9.342, 1.223, 23.469], [5.346, 6.308, 17.824], [0.344, 4.148, 16.149], [1.406, 0.009, 13.718], [7.653, 10.006, 17.633], [0.73, 1.022, 15.021], [8.803, 8.195, 14.285], [4.578, 1.297, 13.41], [3.376, 6.967, 15.187], [4.634, 5.547, 14.457], [2.177, 8.468, 16.24], [1.142, 1.631, 12.05], [4.101, 0.235, 14.661], [5.682, 2.905, 11.419], [9.361, 4.034, 14.007], [1.076, 2.582, 14.144], [10.489, 8.483, 14.474], [10.399, 6.55, 17.734], [7.601, 1.767, 13.398], [8.132, -0.179, 15.744], [4.83, 8.241, 16.133], [6.646, 1.341, 17.969], [1.239, 4.947, 17.808]]}, "run_times": ["melt and quench of 2 cells with the learned potential PET-MAD, 64 runs (166 atoms): 2,160 to 4,729 s each on 4 vCPUs (Intel Xeon).", "r²SCAN relaxation, 128 runs (166 atoms): 83 to 837 s each on 16 vCPUs (AMD EPYC, Intel Xeon).", "HSE06 single point, 4 runs (166 atoms): 379 to 714 s each on 16 vCPUs (AMD EPYC, Intel Xeon)."]}